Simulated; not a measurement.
{"formula": "Sc5Si3", "space_group": "P6_3/mcm", "property": "relaxed structure and ground state", "method": {"name": "rev-vdW-DF2", "program": "VASP 6.6.1", "in_general": "The crystal is relaxed with density functional theory in VASP, a plane-wave PAW code, using rev-vdW-DF2, a nonlocal van der Waals functional, with spin. DFT starts from a learned potential's guess (PET-MAD or PET-OMat) where that lies near the starting structure, and from the starting structure too where the guess goes far. A few collinear magnetic orders are tried wherever a moment survives, and the relaxation keeps the starting symmetry unless such an order lowers it. All this is at 0 K, for perfectly ordered crystals, without zero-point energy, spin–orbit coupling or a Hubbard U. VASP gives the energies, forces and stresses, and our own optimiser moves the atoms and the cell, with the stress corrected for the finite cutoff."}, "values": {"volume_Å3_per_atom": 19.34, "density_g_per_cm3": 3.32, "formation_energy_eV_per_atom": -0.792, "band_gap_eV": 0.0, "magnetic_order": "none"}, "structure": {"cell": {"a": 7.857, "c": 5.787}, "sites": [["Sc", "4d", "1/3", "2/3", 0], ["Sc", "6g", 0.2411, 0, 0.25], ["Si", "6g", 0.605, 0, 0.25]], "relaxed_in": "rev-vdW-DF2", "starting_structure": "a calculated one from the Materials Project", "before_relaxation": {"space_group": "P6_3/mcm", "cell": {"a": 7.895, "c": 5.845}, "sites": [["Sc", "4d", "1/3", "2/3", 0], ["Sc", "6g", 0.2415, 0, 0.25], ["Si", "6g", 0.6053, 0, 0.25]]}}, "notes_on_the_results": {"notes": ["Relaxed Sc₅Si₃: space group P6_3/mcm, 16 atoms in the primitive cell, 19.34 Å³ per atom, 3.32 g/cm³", "Neighbours: Sc1 has 6 Si at 2.81 Å and 8 Sc (2 at 2.89 and 6 at 3.37 Å). Sc2 has 5 Si (2 at 2.71, 1 at 2.86 and 2 at 3.14 Å) and 10 Sc (2 at 3.28, 4 at 3.37 and 4 at 3.46 Å). Si has 9 Sc at 2.71 to 3.14 Å. The shortest Si–Si distance is 3.33 Å.", "Formation energy: −0.792 eV per atom, from hcp Sc (space group P6_3/mmc) and Si (space group Fd-3m).", "Magnetism: no moments. No lower state came from starting with parallel spins.", "Band gap (rev-vdW-DF2): none, so it is a metal. The density of states at the Fermi level, averaged over about 0.1 eV, is 0.63 per eV per atom."]}, "run_times": {"this_calculation": ["VASP, rev-vdW-DF2 single point, 4 runs (16 atoms): from 53 s (96 k-points, light settings) to 3.9 min (36 k-points, spin-polarised, light settings) on 32 vCPUs (AMD EPYC), summing to 8.3 min.", "The learned potential PET-OMat, finite-difference Hessian to precondition DFT's relaxation (16 atoms): 7 s on 4 vCPUs (AMD EPYC).", "VASP, rev-vdW-DF2 relaxation (16 atoms, 80 k-points, 3 steps): 4.4 min on 32 vCPUs (AMD EPYC).", "VASP, rev-vdW-DF2 single point with band energies (16 atoms, 175 k-points, bands at 64 k-points): 3.7 min on 32 vCPUs (AMD EPYC).", "Together these used 8.8 vCPU-hours."]}}